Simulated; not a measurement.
{"formula": "Ba3CuOs2O9", "space_group": "C2/m", "property": "relaxed structure and formation energy", "method": {"name": "r²SCAN", "program": "dft", "known_error": "On oxides and halides in our tests, it missed measured formation enthalpies by 0.07 eV per atom and volumes by 1% on average. Its competing phases and elements may have used any of our builds. Put on one zero, their energies agreed within 0.13 meV per atom in nine of ten, but about one magnetic run in fifty ended in another state."}, "notes": ["A learned potential took the relaxation's first steps, and DFT finished it. No distortion of lower symmetry was looked for, except any that an order of spins or orbitals brings, so the crystal may be unstable against one.", "The values with spin–orbit coupling rest on a further run, with no atom moved and the spins started along c. All the others leave it out.", "The hull is built from a list of measured and predicted phases of these elements, in the same method. Most of those were relaxed by a learned potential and then loosely by DFT, which in a few left the potential's cell as it was.", "In our tests the cohesive energies of 22 transition metals missed by 0.4 eV per atom on average, and a compound carries its elements' errors in proportion.", "The states at the Fermi level are averaged over about 0.1 eV.", "A label such as Ba1 counts that element's sites, in the structure's order.", "The formation energy is relative to bcc Ba, fcc Cu, hcp Os and O₂ molecules.", "Our list of phases has no other structure of this formula, so none was compared.", "r²SCAN binds monovalent Cu in oxides too weakly against divalent Cu and the metal, by about 0.1 eV for each Cu atom in our test against measurement. So it makes Cu₂O unstable against CuO and Cu, though the real one is stable.", "Without a U, r²SCAN can turn an insulating oxide or halide with moments into a metal.", "The magnetic orders were compared without spin–orbit coupling, which is strong on Os, and can change which is lowest.", "r²SCAN can give a metal moments that are too large, or that the real one lacks, and can choose the wrong order."], "caution": "Some of these results are doubtful; see the notes after them.", "values": {"formation_energy_eV_per_atom": -1.989, "energy_above_hull_meV_per_atom": 4, "cohesive_energy_eV_per_atom": 5.44, "band_gap_eV": 0.0, "states_at_fermi_level_per_eV_per_atom": 0.44, "unenhanced_sommerfeld_coefficient_mJ_per_K2_per_mol_of_atoms": 1.03, "density_g_per_cm3": 8.33, "volume_Å3_per_atom": 13.29, "magnetic_order": "antiferromagnetic", "kind_of_order_is_decided_in_this_method": false, "net_moment_μB_per_formula_unit": 0.0, "formation_energy_with_spin_orbit_eV_per_atom": -1.992, "band_gap_with_spin_orbit_eV": 0.0, "states_at_fermi_level_with_spin_orbit_per_eV_per_atom": 0.42, "dimensions_of_bonding": 3, "is_polar": false, "nearest_neighbours_Å": {"Os–O": 1.9, "Cu–O": 2.03, "Ba–O": 2.75}, "neighbours": {"Ba1": "12 O at 2.80 to 2.89 Å [BaO₁₂ cuboctahedron]", "Ba2": "12 O at 2.75 to 2.95 Å [BaO₁₂ cuboctahedron]", "Cu": "6 O (4 at 2.03 and 2 at 2.35 Å) [CuO₆ octahedron, uneven bonds]", "Os": "6 O at 1.90 to 2.09 Å [OsO₆ octahedron, uneven bonds]", "O1 and O2": "2 Os at 1.99 to 2.09 Å (180° apart) and 4 Ba at 2.80 to 2.95 Å", "O3": "1 Os at 1.90 Å, 1 Cu at 2.35 Å (Os–O–Cu 179°) and 4 Ba (1 at 2.75, 2 at 2.82 and 1 at 2.83 Å)", "O4": "1 Os at 1.92 Å, 1 Cu at 2.03 Å (Os–O–Cu 177°) and 4 Ba (2 at 2.85, 1 at 2.91 and 1 at 2.95 Å)"}, "shortest_distances_of_other_pairs_Å": {"Ba–Os": 3.46, "Ba–Cu": 3.49, "Ba–Ba": 3.9, "Cu–Os": 3.95, "Os–Os": 3.98}, "lowest_mixture_of_other_formulas": [{"formula": "Ba3Os2O9", "space_group": "R-3m", "share_of_atoms": 0.933, "formation_energy_eV_per_atom": -2.135, "structure_is_by_analogy": true}, {"formula": "Cu", "share_of_atoms": 0.067}], "energy_above_that_mixture_meV_per_atom": 4}, "structure": {"cell": {"a": 10.127, "b": 5.606, "c": 7.036, "beta": 93.54}, "sites": [["Ba", "2a", 0, 0, 0], ["Ba", "4i", 0.3333, 0, 0.6588], ["Cu", "2c", 0, 0, 0.5], ["Os", "4i", 0.3358, 0, 0.1667], ["O", "2b", 0, 0.5, 0], ["O", "4e", 0.25, 0.25, 0], ["O", "4i", 0.186, 0, 0.317], ["O", "8j", 0.0802, 0.2554, 0.6767]], "relaxed_in": "r²SCAN", "before_relaxation": {"source": "a calculated one from the Alexandria database", "space_group": "P-3m1", "cell": {"a": 5.78, "c": 7.141}, "sites": [["Ba", "1a", 0, 0, 0], ["Ba", "2d", "1/3", "2/3", 0.3472], ["Cu", "1b", 0, 0, 0.5], ["Os", "2d", "1/3", "2/3", 0.8398], ["O", "3e", 0.5, 0, 0], ["O", "6i", 0.1752, 0.8248, 0.6857]]}}, "notes_on_the_results": {"notes": ["The crystal's relaxation began in space group P-3m1 with 15 atoms in the primitive cell, and didn't keep that symmetry.", "Through its 12 O, Ba1 shares faces with 6 Ba, 2 Cu and 6 Os, and corners with 12 Ba. Through its 12 O, Ba2 shares faces with 6 Ba, 3 Cu and 5 Os, and corners with 12 Ba. Through its 6 O, Cu shares faces with 8 Ba, and corners with 6 Os. Through its 6 O, Os shares faces with 8 Ba, and corners with 3 Cu and 3 Os (Os–O–Os 180°).", "The magnetic order is undecided, since the lowest states are too close to rank with confidence.", "The magnetic order is in doubt, since the runs that ranked the orders may have filled the orbitals differently.", "Its Fermi level lies about 0.2 eV below a gap of about 0.7 eV, with 2 holes between them for every 30 atoms."]}, "run_times": {"relaxation_and_ground_state": ["The learned potential PET-MAD, first guess at the structure, which DFT may not use (15 atoms): 14 s on 4 vCPUs (AMD EPYC).", "r²SCAN single point, 6 runs (15 atoms): from 15 s (144 k-points, light settings) to 39 s (144 k-points, spin-polarised, light settings) on 4 vCPUs (Intel Xeon), summing to 2.9 min.", "r²SCAN single point, 15 runs (spin-polarised): from 10 s (30 atoms, 72 k-points, light settings) to 99 s (30 atoms, 240 k-points) on 16 vCPUs (Intel Xeon), summing to 8.1 min.", "r²SCAN relaxation, 10 runs (spin-polarised): from 23 s (15 atoms, 243 k-points, 7 steps) to 3.2 min (30 atoms, 108 k-points, 9 steps) on 16 vCPUs (Intel Xeon), summing to 11 min.", "r²SCAN single point with band energies (30 atoms, 240 k-points, bands at 198 k-points, spin-polarised): 4.8 min on 16 vCPUs (Intel Xeon).", "r²SCAN single point with density of states (30 atoms, 48 k-points, 384-point k-mesh for the density of states, spin-polarised): 99 s on 16 vCPUs (Intel Xeon).", "r²SCAN+SOC single point with density of states (30 atoms, 48 k-points, 384-point k-mesh for the density of states): 6.2 min on 16 vCPUs (Intel Xeon).", "Together these used 8.7 vCPU-hours."]}}